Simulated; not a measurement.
{"material": "GaN with Sc on 25% of the cation sites, with the dopants confined to every second basal plane, stress-free", "series": ["GaN with 12 Sc on cation sites, in a cell of 48 formula units, stress-free: the dopants' arrangement changes", "GaN with n Sc on cation sites, in a cell of 48 formula units, with the dopants confined to every second basal plane, stress-free: the number n changes"], "method": "Plane-wave PAW DFT in our DFT code, with static nuclei, in a neutral periodic cell of 48 formula units, Ga36Sc12N48. Structures were searched with the learned potential PET-MAD, which also proposed the steps, and relaxed on r²SCAN+rVV10's forces at the k-point (¼, ¼, ¼). Values in r²SCAN, PBEsol and LDA are each relaxed again in that functional, on its own lattice, and HSE06's are single points on the r²SCAN+rVV10 structures. Energies, gaps and charges are taken on four k-points that include Γ, after a search for lower electronic states, which also tries spin in the main method, and in the others if the gap is narrow. A gap is between the last filled and the first empty level there, a defect's included. The smooth cutoff is centred at 570 eV, or 510 eV in HSE06. The cell's size and c/a are free, and it keeps its hexagonal shape. Coordinations are Hoppe's effective ones, with their weighted bond lengths. The dopants' and vacancies' sites aren't searched again in the reversed state, so it can differ in energy. Uniform reversal is a climbing elastic band on which the columns of atoms along c are held in step. The atoms are otherwise free. A barrier is its top over the starting state. That top wasn't tested for a second unstable direction, so a lower way may lie beside it. The polarisation is half the charge that a reversal moves along c, by Berry phases. Those phases, and the images' and the reversed state's energies, are at (¼, ¼, ¼). The steepest slope is the field along c at which the band's own path would run downhill throughout. Nothing is relaxed in a field, so it only estimates the intrinsic coercive field. Real films switch by nuclei and moving walls, at lower fields. The free path holds no atoms, and its barrier depends on the cell's size. It was searched with PET-MAD, on which its way between the saddles rests. The other methods have only the saddle that is highest in the main one.", "known_errors": ["The checks against measurements give mean differences, for r²SCAN+rVV10 unless another method is named. Our marks were set beforehand. A value's is in brackets, and changes between compositions or stresses have to be within 50% of their size, with 80% going the right way.", "The polarisation, against the remanent one of AlScN, AlBN, AlYN, AlGdN, GaScN and ZnMgO films: 7% off on 15 values (mark 10%); the changes are 37% off; 6 of 6 go the right way. This met our marks.", "The steepest slope of a uniform reversal's energy against its polarisation, in stress-free cells, against alloy films' coercive fields: 4.0 times as large on 9 values (mark 50%). This missed our marks. In clamped AlScN it's 6 times. Films switch by nuclei and moving walls.", "That slope's relative changes, against those of coercive fields: the changes are 39% off; 12 of 14 go the right way. This met our marks.", "Barriers have no measured values. Other dopants weren't checked, nor the effects of vacancies.", "VASP's r²SCAN+rVV10 differs by 1% on 6 barriers (of 228 meV per formula unit on average).", "In undoped crystals, on 24 barriers (of 409 meV per formula unit on average), the differences from the RPA are 3% for r²SCAN+rVV10, 4% for r²SCAN, 8% for PBEsol, 4% for LDA and 2% for HSE06.", "The free path is searched twice, the second time harder, and the lower sound one is kept. ", "Our DFT code warns that the Berry phases' mesh is coarse, but 2×2×4 k-points changed 7 polarisations by 0.2% at most.", "Another quasi-random arrangement of the dopants changed 12 uniform barriers by 4% on average, and 19 meV per formula unit at most."], "starting_state": {"r²SCAN+rVV10": {"a_A": 3.263, "c_A": 5.217, "c_over_a": 1.599, "mean_u": 0.3818, "least_and_most_buckling_of_a_column_A": [0.48, 0.67], "volume_per_cation_site_A3": 24.06, "by_element": {"Ga": {"coordination": 4.0, "bond_A": 1.96, "bader_charge_e": 1.65}, "Sc": {"coordination": 4.0, "bond_A": 2.058, "bader_charge_e": 1.89}, "N": {"coordination": 3.9, "bond_A": 1.98, "bader_charge_e": -1.71}}}, "gap_eV": {"r²SCAN+rVV10": 2.68, "HSE06": 3.52}}, "uniform_reversal": {"by the layered hexagonal structure": {"motion": "Each buckled layer flattens, and buckles the other way.", "barrier_meV_per_formula_unit": {"r²SCAN+rVV10": 283.9, "r²SCAN": 295.6, "PBEsol": 265.3, "LDA": 269.9, "HSE06": 291.1}, "polarisation_uC_per_cm2": {"r²SCAN+rVV10": 122.1, "r²SCAN": 121.8, "PBEsol": 122.0, "LDA": 124.3}, "steepest_slope_as_a_field_there_and_back_MV_per_cm": {"r²SCAN+rVV10": [30.1, 30.1], "r²SCAN": [31.4, 31.3], "PBEsol": [28.3, 28.4], "LDA": [28.9, 28.9]}, "reversed_state's_energy_meV_per_formula_unit": {"r²SCAN+rVV10": 0.1, "r²SCAN": 0.1, "PBEsol": 0.1, "LDA": 0.1}, "r²SCAN+rVV10": {"anions'_mean_travel_against_the_cations_A": 1.233, "effective_charge_of_an_anion_over_that_travel_e": -2.97, "images": {"charge_switched_uC_per_cm2": [0.0, 6.1, 15.0, 28.4, 49.0, 80.0, 122.2, 164.3, 195.3, 215.8, 229.2, 238.2, 244.2], "energy_meV_per_formula_unit": [0.0, 14.4, 53.6, 112.2, 182.7, 251.2, 283.5, 251.2, 182.9, 112.4, 53.9, 14.6, 0.1], "largest_force_left_eV_per_A": 0.03}}, "top": {"r²SCAN+rVV10": {"a_A": 3.425, "c_A": 4.537, "c_over_a": 1.325, "mean_u": 0.5, "least_and_most_buckling_of_a_column_A": [0.0, 0.0], "volume_per_cation_site_A3": 23.05, "by_element": {"Ga": {"coordination": 4.1, "bond_A": 2.008, "bader_charge_e": 1.68}, "Sc": {"coordination": 4.5, "bond_A": 2.091, "bader_charge_e": 1.9}, "N": {"coordination": 4.2, "bond_A": 2.027, "bader_charge_e": -1.74}}}, "gap_eV": {"r²SCAN+rVV10": 1.46, "HSE06": 2.26}}}}, "lowest_free_path_found": {"search": "PET-MAD relaxed 10 paths, towards 1 reversed state. The one that was kept, by its r²SCAN+rVV10 top, began as the route by the layered hexagonal structure, taken by single columns. It has 22 high summits in PET-MAD, of which r²SCAN+rVV10 refined 1.", "barrier_meV_per_formula_unit": {"r²SCAN+rVV10": 94.1, "r²SCAN": 88.9, "PBEsol": 87.4, "LDA": 93.2, "HSE06": 85.7}, "r²SCAN+rVV10": {"barrier_eV_per_cell": 4.52, "barrier_over_the_lowest_uniform_one": 0.33, "columns_at_the_top": {"under a fifth of the way": 13, "on their way": 1, "over four fifths of the way": 10}}, "top": {"r²SCAN+rVV10": {"a_A": 3.274, "c_A": 5.294, "c_over_a": 1.617, "mean_u": 0.4806, "least_and_most_buckling_of_a_column_A": [-0.71, 0.7], "volume_per_cation_site_A3": 24.58, "by_element": {"Ga": {"coordination": 3.9, "bond_A": 1.955, "bader_charge_e": 1.65}, "Sc": {"coordination": 3.9, "bond_A": 2.057, "bader_charge_e": 1.89}, "N": {"coordination": 3.9, "bond_A": 1.976, "bader_charge_e": -1.71}}}, "gap_eV": {"r²SCAN+rVV10": 2.28, "HSE06": 3.11}}}, "changes": {"from": "GaN with Sc on 25% of the cation sites, stress-free", "the barrier to uniform reversal by the layered hexagonal structure, in meV per formula unit": {"r²SCAN+rVV10": 15.7, "r²SCAN": 16.8, "PBEsol": 17.0, "LDA": 17.8, "HSE06": 15.0, "methods_agree_on_the_sign": "yes"}, "the barrier on the lowest free path found, in meV per formula unit": {"r²SCAN+rVV10": -1.3, "r²SCAN": -1.8, "PBEsol": -1.3, "LDA": -1.2, "HSE06": -2.4, "methods_agree_on_the_sign": "too close to tell"}, "the polarisation that reverses by the layered hexagonal structure, in μC/cm²": {"r²SCAN+rVV10": 0.7, "r²SCAN": 0.7, "PBEsol": 0.5, "LDA": 0.6, "methods_agree_on_the_sign": "yes"}}, "r²SCAN+rVV10_structure_at_the_top_by_the_layered_hexagonal_structure": {"cell_A": [[10.276, 0.0, 0.0], [0.0, 11.866, 0.0], [0.0, 0.0, 9.074]], "fractional_positions": {"Ga": "0.9981 0.0079 0.9705; 0.1600 0.2465 0.9704; 0.9984 0.1671 0.2250; 0.1635 0.4139 0.2212; 0.9940 0.0027 0.4704; 0.1613 0.2512 0.4705; 0.9984 0.1671 0.7158; 0.1635 0.4139 0.7196; 0.9989 0.6639 0.2202; 0.1633 0.9213 0.2240; 0.9929 0.4957 0.4704; 0.9988 0.6639 0.7205; 0.1633 0.9213 0.7168; 0.3321 0.1718 0.2207; 0.5037 0.4173 0.2227; 0.5057 0.2513 0.4705; 0.3321 0.1718 0.7202; 0.5037 0.4173 0.7183; 0.3324 0.6669 0.2229; 0.5019 0.9183 0.2195; 0.3324 0.6668 0.7180; 0.5019 0.9183 0.7214; 0.8357 0.2488 0.9704; 0.6687 0.1671 0.2209; 0.8319 0.4132 0.2216; 0.6721 0.0017 0.4705; 0.8327 0.2487 0.4705; 0.6688 0.1671 0.7200; 0.8319 0.4132 0.7193; 0.6707 0.4951 0.9704; 0.6698 0.6628 0.2199; 0.8355 0.9168 0.2210; 0.6741 0.4963 0.4705; 0.8337 0.7476 0.4704; 0.6697 0.6628 0.7210; 0.8355 0.9167 0.7200", "Sc": "0.9960 0.4929 0.9705; 0.1633 0.7559 0.9704; 0.1595 0.7513 0.4705; 0.3293 0.0047 0.9705; 0.5025 0.2533 0.9705; 0.3347 0.0085 0.4705; 0.3326 0.4966 0.9704; 0.5024 0.7457 0.9705; 0.3326 0.4945 0.4704; 0.5077 0.7502 0.4704; 0.6728 0.0025 0.9704; 0.8359 0.7497 0.9705", "N": "0.9981 0.0023 0.2241; 0.1641 0.2491 0.2257; 0.9968 0.1667 0.4704; 0.1535 0.4134 0.4705; 0.9980 0.0023 0.7168; 0.1641 0.2491 0.7152; 0.9974 0.1691 0.9705; 0.1642 0.4045 0.9704; 0.9978 0.4979 0.2215; 0.1649 0.7521 0.2217; 0.9903 0.6583 0.4703; 0.1570 0.9254 0.4706; 0.9978 0.4979 0.7193; 0.1649 0.7520 0.7191; 0.0015 0.6625 0.9705; 0.1551 0.9276 0.9703; 0.3336 0.0029 0.2217; 0.5017 0.2505 0.2222; 0.3342 0.1823 0.4706; 0.5128 0.4134 0.4704; 0.3336 0.0029 0.7192; 0.5018 0.2505 0.7188; 0.3236 0.1755 0.9704; 0.5093 0.4222 0.9706; 0.3326 0.4983 0.2218; 0.5020 0.7492 0.2212; 0.3329 0.6668 0.4704; 0.5103 0.9238 0.4705; 0.3326 0.4982 0.7191; 0.5019 0.7492 0.7197; 0.3300 0.6666 0.9705; 0.5009 0.9173 0.9705; 0.6690 0.0006 0.2222; 0.8335 0.2490 0.2244; 0.6686 0.1660 0.4705; 0.8335 0.4115 0.4706; 0.6691 0.0005 0.7188; 0.8336 0.2489 0.7166; 0.6765 0.1720 0.9705; 0.8249 0.4077 0.9703; 0.6690 0.4983 0.2231; 0.8341 0.7499 0.2226; 0.6774 0.6588 0.4705; 0.8334 0.9144 0.4703; 0.6689 0.4983 0.7178; 0.8341 0.7499 0.7183; 0.6712 0.6540 0.9704; 0.8451 0.9214 0.9707"}}, "run_times": ["one route's r²SCAN+rVV10 relaxations and elastic bands in our DFT code, with starts and steps from PET-MAD (96 atoms): 508 s on 8 vCPUs (AMD EPYC).", "a search for paths with PET-MAD, and its r²SCAN+rVV10 saddles in our DFT code, 2 runs (96 atoms): 1,952 to 4,556 s each on 16 vCPUs (AMD EPYC, Intel Xeon).", "r²SCAN+rVV10 single points in our DFT code, with a search for lower electronic states and Bader charges (96 atoms): 1,318 s on 8 vCPUs (Intel Xeon).", "the phases, bands and saddle relaxed again in r²SCAN, in our DFT code, with steps from PET-MAD (96 atoms): 1,420 s on 8 vCPUs (Intel Xeon).", "r²SCAN single points in our DFT code, with a search for lower electronic states (96 atoms): 907 s on 8 vCPUs (Intel Xeon).", "the phases, bands and saddle relaxed again in PBEsol, in our DFT code, with steps from PET-MAD (96 atoms): 463 s on 8 vCPUs (Intel Xeon).", "PBEsol single points in our DFT code, with a search for lower electronic states (96 atoms): 134 s on 8 vCPUs (AMD EPYC).", "the phases, bands and saddle relaxed again in LDA, in our DFT code, with steps from PET-MAD (96 atoms): 955 s on 8 vCPUs (Intel Xeon).", "LDA single points in our DFT code, with a search for lower electronic states (96 atoms): 137 s on 8 vCPUs (Intel Xeon).", "HSE06 single points in our DFT code, with a search for lower electronic states (96 atoms): 1,496 s on 16 vCPUs (AMD EPYC).", "r²SCAN+rVV10 single points in our DFT code, with a search for lower electronic states and Berry phases (96 atoms): 229 s on 16 vCPUs (AMD EPYC).", "r²SCAN single points in our DFT code, with a search for lower electronic states and Berry phases (96 atoms): 717 s on 8 vCPUs (Intel Xeon).", "PBEsol single points in our DFT code, with a search for lower electronic states and Berry phases (96 atoms): 374 s on 8 vCPUs (Intel Xeon).", "LDA single points in our DFT code, with a search for lower electronic states and Berry phases (96 atoms): 123 s on 8 vCPUs (AMD EPYC)."]}